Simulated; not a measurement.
{"formula": "Rb2NiHCl6", "space_group": "C2/m", "property": "band gap", "method": {"name": "HSE06, without phonons or spin–orbit coupling", "program": "dft", "known_error": "In our tests on 44 magnetic insulators of 3d metals, HSE06 missed the measured gap, mostly an edge of absorption, by 0.7 eV on average, and was usually too wide."}, "notes": ["Whether the gap is direct is judged in the zone of the magnetic cell, which is twice as large as the crystal's primitive cell and folds its bands.", "The remaining notes are on the crystal's structure and ground state.", "r²SCAN+U+rVV10 can choose the wrong magnetic order, or give one to a crystal that really has none.", "With a U, an order of the d orbitals can distort a crystal far more than it really does."], "structure": {"cell": {"a": 11.129, "b": 7.161, "c": 7.736, "beta": 130.33}, "sites": [["Rb", "4i", 0.2418, 0, 0.7144], ["Ni", "2a", 0, 0, 0], ["H", "2d", 0, 0.5, 0.5], ["Cl", "4i", 0.3174, 0, 0.3498], ["Cl", "8j", 0.0233, 0.2175, 0.8203]], "relaxed_in": "r²SCAN+U+rVV10 (U = 2.4 eV on Ni)", "starting_structure": "a calculated one from the Alexandria database"}, "values": {"band_gap_eV": 2.04, "gap_type": "direct", "least_direct_gap_eV": 2.04, "sizes_of_the_largest_moments_within_atomic_spheres_μB": {"Ni": 1.1}}, "ground_state": {"method": "r²SCAN+U+rVV10", "program": "dft", "energy_above_hull_meV_per_atom": 78, "band_gap_eV": 1.04, "magnetic_order": "antiferromagnetic"}, "notes_on_the_results": {"notes": ["The remaining notes are on the crystal's structure and ground state.", "The crystal's relaxation began in space group I4/mmm with 10 atoms in the primitive cell, and didn't keep that symmetry."]}, "run_times": {"this_property": ["HSE06 single point with band energies (20 atoms, 18 k-points, bands at 6 k-points, spin-polarised): 76 s on 16 vCPUs (Intel Xeon)."]}}